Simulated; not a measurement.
{"formula": "Sc5Ti", "space_group": "Cmmm", "property": "a calculation that gave no result", "of": {"calculation": "magnetocrystalline anisotropy", "settings": {"functional": "r2SCAN", "self-consistent": false}}, "method": {"name": "magnetocrystalline anisotropy, for the crystal as relaxed in r²SCAN", "program": "dft"}, "notes": ["The remaining notes are on the crystal's structure and ground state.", "r²SCAN can give a metal moments that are too large, or that the real one lacks, and can choose the wrong order."], "structure": {"cell": {"a": 4.791, "b": 12.473, "c": 4.791}, "sites": [["Sc", "2a", 0, 0, 0], ["Sc", "4i", 0, 0.3357, 0], ["Sc", "4j", 0, 0.1644, 0.5], ["Ti", "2c", 0.5, 0, 0.5]], "relaxed_in": "r²SCAN", "starting_structure": "a calculated one from the Alexandria database"}, "ground_state": {"method": "r²SCAN", "program": "dft", "energy_above_hull_meV_per_atom": 108, "magnetic_order": "ferromagnetic"}, "notes_on_the_results": {"notes": ["The anisotropy is not settled, since the spins' response to spin–orbit coupling could not be solved."]}, "run_times": {"this_calculation": ["r²SCAN single point with force-theorem magnetic anisotropy, stopped by an error (6 atoms, 256 k-points, spin-polarised): 38 s on 16 vCPUs (Intel Xeon)."]}}